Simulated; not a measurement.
{"formula": "Na2Ba3(CN2)4", "space_group": "P2_1/c", "property": "band gap", "method": {"name": "HSE06, without phonons or spin–orbit coupling, but for the values that name the coupling", "program": "dft", "known_error": "In our tests on crystals other than halides to which it gave 4 to 6 eV, HSE06 missed 14 measured band gaps by 0.4 eV on average, nearly always too narrow, and 28 edges of absorption by as much, either way."}, "notes": ["HSE06's band edges were sought on its k-mesh, at points where the ground state's bands lie at or near their edges, and where its own levels pointed to a narrower gap. So a place that symmetry doesn't fix is usually taken from those bands, and is only rough.", "Coordinates of k are in the reciprocal axes of the conventional cell."], "structure": {"cell": {"a": 6.296, "b": 10.047, "c": 17.782, "beta": 110.41}, "sites": [["Na", "4e", 0.1088, 0.0228, 0.67], ["Na", "4e", 0.3889, 0.5209, 0.831], ["Ba", "4e", 0.106, 0.6277, 0.3567], ["Ba", "4e", 0.2345, 0.1894, 0.4934], ["Ba", "4e", 0.4127, 0.6801, 0.6541], ["C", "2a", 0, 0, 0], ["C", "2b", 0.5, 0, 0], ["C", "4e", 0.0445, 0.222, 0.7996], ["C", "4e", 0.2563, 0.604, 0.0023], ["C", "4e", 0.4399, 0.1745, 0.1912], ["N", "4e", 0.0625, 0.6165, 0.5105], ["N", "4e", 0.0641, 0.6205, 0.7281], ["N", "4e", 0.1498, 0.1739, 0.3241], ["N", "4e", 0.2436, 0.5808, 0.0688], ["N", "4e", 0.2683, 0.6199, 0.9353], ["N", "4e", 0.3319, 0.2238, 0.6625], ["N", "4e", 0.3947, 0.0772, 0.9463], ["N", "4e", 0.4482, 0.5766, 0.276]], "relaxed_in": "r²SCAN", "starting_structure": "a calculated one from the Materials Project"}, "values": {"band_gap_eV": 4.57, "gap_type": "direct", "valence_top_at": "near k = (0, 0.37, 0)", "conduction_bottom_at": "near k = (0, 0.37, 0)", "least_direct_gap_eV": 4.57, "band_gap_with_spin_orbit_eV": 4.58}, "ground_state": {"method": "r²SCAN", "program": "dft", "energy_above_hull_meV_per_atom": 0, "band_gap_eV": 3.77, "magnetic_order": "none"}, "notes_on_the_results": {"notes": ["The valence bands are as high at Γ, to within 0.01 eV.", "The gap with spin–orbit coupling is HSE06's, plus the 0.01 eV that the coupling adds to the gap in r²SCAN on this structure."]}, "run_times": {"this_property": ["HSE06 single point with band energies (68 atoms, 6 k-points, bands at 7 k-points): 72 s on 32 vCPUs (AMD EPYC).", "r²SCAN+SOC single point with band energies (68 atoms, 12 k-points, with a search for the band edges over many further k-points): 87 s on 16 vCPUs (AMD EPYC).", "Together these used 62 vCPU-minutes.", "Of these, the runs added for a study of the band edges with spin–orbit coupling (methods run: r²SCAN+SOC) used 23 vCPU-minutes.", "A calculation may also rest on runs that weren't added for it."]}}